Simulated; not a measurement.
{"formula": "HfTi2Sn", "space_group": "Cmcm", "property": "orbital make-up of the electronic states", "method": {"name": "r²SCAN, with Löwdin's projections of the states", "program": "our DFT code", "known_error": "In our tests on 61 crystals, our DFT code and VASP agreed within 0.05 eV on a centre and 1 point on a share nine times in ten, but another choice of orbitals often changes a share by 10 to 60% of itself, and typically moves a centre by 0.1 eV, or by 0.3 for an early metal's d and 0.7 for a metal's p."}, "notes": ["Our DFT code projects the states on free atoms' orbitals, made orthogonal by Löwdin's method, and our own script averages over energy, so counts and shares are approximate.", "A shell's centre is the mean energy of the middle 80% of its filled states, over all its element's atoms, and its marks are the means around their 10% and 90% points. Its count includes its share of the bonds, so a formally empty shell has one too.", "Energies are from the Fermi level, and states are counted down to −17 eV. A shell may have gaps between its marks, so its centre is a mean and needn't be a level. Weight in a distant band can pull a mark far out, and the centre too.", "Densities of states are of both spins, and are converged to about 5%, except beside narrow peaks and in dips. Those at the Fermi level are averaged over about 0.1 eV, so beside a steep edge they take in its tail.", "The rest of the states lies in shells that aren't named, such as most elements' outer s, or in no orbital, as between the atoms. Most metals' empty p shells aren't projected on, so their neighbours' counts and shares take in part of that weight.", "These states are calculated without spin–orbit coupling, which would split Hf 5d and Sn 5p."], "caution": "The crystal's structure or ground state is in some doubt; see the notes after the results.", "values": {"filled_shells": {"Hf 5d": {"electrons_per_atom": 3.2, "centre_eV": -1.52, "lower_mark_eV": -4.3, "upper_mark_eV": -0.4}, "Ti 3d": {"electrons_per_atom": 2.9, "centre_eV": -1.22, "lower_mark_eV": -3.4, "upper_mark_eV": -0.3}, "Sn 5s": {"electrons_per_atom": 1.3, "centre_eV": -8.2, "lower_mark_eV": -9.1, "upper_mark_eV": -5.5}, "Sn 5p": {"electrons_per_atom": 3.2, "centre_eV": -3.05, "lower_mark_eV": -4.8, "upper_mark_eV": -1.2}}, "states_at_the_fermi_level_per_eV_per_atom": 0.36, "mean_states_per_eV_per_atom_in_ranges_from_the_fermi_level": {"−1.5 to 0 eV": 1.06, "−0.3 to 0 eV": 0.6, "0 to 0.3 eV": 0.42, "0 to 1.5 eV": 0.88}, "shares_at_the_fermi_level_percent": {"Ti 3d": 78, "Hf 5d": 13, "Sn 5p": 3, "the rest": 6}, "states_at_the_fermi_level_per_eV_per_atom_of_its_element": {"Hf 5d": 0.19, "Ti 3d": 0.56, "Sn 5s": 0.003, "Sn 5p": 0.044}}, "structure": {"cell": {"a": 6.445, "b": 9.85, "c": 4.841}, "sites": [["Hf", "4c", 0, 0.1257, 0.25], ["Ti", "8g", 0.2215, 0.4059, 0.25], ["Sn", "4c", 0, 0.6715, 0.25]], "relaxed_in": "r²SCAN", "starting_structure": "a calculated one, made by putting other elements into a structure from the Materials Project or the Crystallography Open Database and relaxing it with the learned potential PET-OMat"}, "ground_state": {"method": "r²SCAN", "program": "our DFT code", "energy_above_hull_meV_per_atom": 0, "magnetic_order": "antiferromagnetic"}, "notes_on_the_results": {"notes": ["Within 1.5 eV of the Fermi level the density of states, per eV and atom and averaged over about 0.1 eV, is highest (1.83) at −0.45 eV. It stays above half of that from −1.03 to −0.23 eV. Within 1.5 eV of the Fermi level it is lowest (0.33) at +0.10 eV.", "The remaining notes are on the crystal's structure and ground state.", "Only some starts reach its moments, and DFT often gives such a metal moments that the real one lacks, so this one's may not be real."]}, "run_times": {"this_property": ["Our DFT code, r²SCAN single point with density of states (16 atoms, 192 k-points, 980-point k-mesh for the density of states, spin-polarised): 98 s on 16 vCPUs (AMD EPYC)."]}}